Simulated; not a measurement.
{"fragment": "cyclo[CH2CH2CH2CH2CH2CH2]", "formula": "C6H12", "face": "Ir(100)", "about": "Part of a network of reactions for the thermal atomic layer deposition of Ir on itself. The slab was cut from the crystal at rev-vdW-DF2's lattice (a = 3.859 Å), and is 7.7 Å thick, with its lowest 60% of atoms held. In rev-vdW-DF2 its surface energy is 22% above that of the lowest face that was tried, (111). In rev-vdW-DF2's tests of this slab with Cl, CO and an adatom, a finer k-mesh than the energies' moved an energy of adsorption by up to 0.009 eV (0.5%), a wider cell (where the site was the same) by 0.02 eV (0.9%), and more held layers by 0.06 eV (3.3%), where the percentages are of those energies' mean size. This face is as it was cut. A real clean Ir(100) takes on a denser, nearly hexagonal top layer, which many adsorbates undo, and which wasn't calculated.", "method": "Plane-wave PAW DFT. rev-vdW-DF2 made the structures and vibrations, from starts that learned potentials proposed, and r²SCAN+rVV10, optB88-vdW and RPBE are single points on those structures. optB88-vdW is close kin to rev-vdW-DF2, so their agreement shows little, and RPBE has no dispersion, so it binds large fragments too weakly. A star marks what is adsorbed. Each fragment is alone in its cell on a clean face, where a film that grows is crowded and rough. Energies are electronic, with no zero-point energy unless they say so. The slab is Ir80, with its lowest 48 atoms held, in a cell of 1.19 nm² by 27.5 Å, with a dipole correction. Its k-mesh is 2×2 shifted for structures and 3×3 shifted for energies, which are extrapolated from a Gaussian smearing of 0.2 eV. Each energy had a search for lower electronic states. rev-vdW-DF2's also tested for a magnet, and the other methods have spin only where it found one. Free molecules and solids were relaxed in rev-vdW-DF2 too, in cells and meshes of their own, and each method has one cutoff for them and the slab. Atoms count as bonded within 1.22 times the sum of their covalent radii plus 0.1 Å, and hollows of different stacking aren't told apart. Wavenumbers are with the slab held still, so by the reduced mass the stretch of a bond to one of its atoms is too low, by up to about half where that atom is much the lighter.", "search": "The learned potential PET-MAD relaxed 112 starts, which were made by docking it at random sites. It then tried 96 changes to the lowest. Another learned potential relaxed 144 more starts. DFT relaxed 5 of the proposed structures.", "known_errors": ["Against 9 binding energies of H, O and small molecules on Ru, Rh and Ir, derived from measurements, the mean absolute error was 0.33 eV (29% of the mean size) in rev-vdW-DF2, 0.49 (43%) in r²SCAN+rVV10, 0.33 (29%) in optB88-vdW and 0.29 (25%) in RPBE. In rev-vdW-DF2, all of them were too strong. RPBE's error is mostly that of NH₃ and two alkanes, which it binds too weakly or not at all. In rev-vdW-DF2, 7 differences between them of over 0.2 eV (0.61 on average) were 25% off, and 100% had the right sign. So rev-vdW-DF2 missed our pass mark (0.2 eV and 25%, with differences under 50% off and 85% right in sign). Trends between faces are barely tested. No measured case had a halogen, a precursor or a large ligand, or was on Mo or a compound.", "A random 75 early fragments were searched again, about three times as hard and from another seed. In rev-vdW-DF2 that found a state over 0.1 eV lower (3% of a mean formation energy) in 6 of them, by at most 0.8 eV. The larger ones among them had had about 50 to 65 starts on PET-MAD, where later ones have 112."], "adsorption_energy_eV": {"reaction": "cyclo[CH2CH2CH2CH2CH2CH2](g) → cyclo[CH2CH2CH2CH2CH2CH2]*", "rev-vdW-DF2": -0.73, "r²SCAN+rVV10": -0.92, "optB88-vdW": -0.81, "RPBE": 0.35, "range": "1.27 eV, 181% of their mean size (0.19 eV without RPBE)", "signs": "differ, but only by RPBE's"}, "formation_energy_eV": {"reaction": "6 CH4(g) → cyclo[CH2CH2CH2CH2CH2CH2]* + 6 H2(g)", "rev-vdW-DF2": 3.08, "r²SCAN+rVV10": 3.43, "optB88-vdW": 3.01, "RPBE": 5.06, "range": "2.05 eV, 56% of their mean size (0.42 eV without RPBE)", "signs": "agree"}, "desorption": {"about": "Whole, by detailed balance with an ideal gas, assuming that every collision sticks with no barrier, on 15 sites a nm². It may react sooner. The adsorbate's atoms vibrate harmonically on a rigid slab, with imaginary modes and those under 50 cm⁻¹ raised to that, which understates the entropy of what is loosely bound.", "°C": [200, 300, 400], "rev-vdW-DF2_zero_point_change_on_adsorbing_eV": -0.1, "free_energy_of_adsorption_at_10_Pa_eV": {"rev-vdW-DF2": [0.32, 0.55, 0.78], "r²SCAN+rVV10": [0.14, 0.37, 0.6], "optB88-vdW": [0.24, 0.47, 0.7]}, "log10_rate_constant_per_s": {"rev-vdW-DF2": [7.4, 8.8, 9.7], "r²SCAN+rVV10": [5.4, 7.2, 8.3], "optB88-vdW": [6.5, 8.1, 9.1], "range": [2.0, 1.6, 1.4]}, "unbound_at_this_structure_or_too_weakly_bound_for_a_rate_in": ["RPBE"]}, "in_rev-vdW-DF2": {"bonded": "no bond to the slab", "bonds_to_the_slab_Å": "none, and the nearest contact is 2.11 Å", "own_bonds_Å": {"C1–C4": 1.53, "C4–C7": 1.52, "C7–C10": 1.52, "C10–H12": 1.14, "C10–C13": 1.52, "C1–C16": 1.53, "C13–C16": 1.52}, "bader_charge_e": 0.11, "bader_charges_e": {"C1": 0.04, "C4": 0.03, "C7": 0.04, "C10": 0.03, "C13": 0.04, "C16": 0.03}, "work_function_eV": {"clean": 5.81, "with_it": 4.98}, "largest_move_of_a_slab_atom_Å": 0.03, "wavenumbers_cm-1": "32 42 59 81 99 109 244 250 376 427 431 512 745 755 791 849 856 859 865 1000 1000 1019 1020 1084 1098 1110 1159 1178 1230 1238 1258 1292 1295 1305 1330 1336 1343 1348 1353 1410 1413 1427 2405 2489 2519 2895 2898 2903 2940 2958 2959 2972 2973 2973", "structure_Å": "C1 0.00 0.00 3.67; H2 0.71 0.72 3.22; H3 0.10 0.10 4.77; C4 -1.43 0.36 3.29; H5 -1.49 0.46 2.16; H6 -1.70 1.36 3.66; C7 -2.46 -0.69 3.71; H8 -3.46 -0.43 3.33; H9 -2.53 -0.69 4.82; C10 -2.05 -2.08 3.25; H11 -2.80 -2.84 3.53; H12 -2.06 -2.08 2.11; C13 -0.65 -2.47 3.71; H14 -0.64 -2.55 4.81; H15 -0.37 -3.46 3.31; C16 0.38 -1.43 3.28; H17 0.47 -1.47 2.15; H18 1.39 -1.68 3.64"}, "run_times": ["a search for a fragment's poses with the learned potential PET-MAD (98 atoms): 680 s on 16 vCPUs (AMD EPYC).", "relaxations with a learned potential, and not DFT (98 atoms): 15 s on one shared H100.", "rev-vdW-DF2 relaxation of a slab, 6 runs (80 to 98 atoms): 58 to 754 s each on 16 vCPUs (AMD EPYC, Intel Xeon).", "rev-vdW-DF2 single point on a slab, with a search for lower electronic states, 3 runs (80 to 98 atoms): 70 to 881 s each on 16 vCPUs (AMD EPYC, Intel Xeon).", "r²SCAN+rVV10 single point on a slab, with a search for lower electronic states, 2 runs (80 to 98 atoms): 261 to 387 s each on 16 vCPUs (AMD EPYC, Intel Xeon).", "optB88-vdW single point on a slab, with a search for lower electronic states, 2 runs (80 to 98 atoms): 65 to 82 s each on 16 vCPUs (AMD EPYC).", "RPBE single point on a slab, with a search for lower electronic states, 2 runs (80 to 98 atoms): 49 to 140 s each on 16 vCPUs (AMD EPYC, Intel Xeon).", "rev-vdW-DF2 force constants of an adsorbate by finite differences in the DFT code, 3 runs (98 atoms): 819 to 2,045 s each on 16 vCPUs (AMD EPYC, Intel Xeon)."]}